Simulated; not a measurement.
{"reaction": "Fe(Me-amd)2 + H2O → Fe(OH)(Me-amd) + HMe-amd", "what": "Exchange of Me-amd in bis(N,N'-dimethylacetamidinato)iron with H2O, in the gas", "ligands": {"Me-amd": "N,N'-dimethylacetamidinato", "OH": "hydroxo"}, "about": "Each species is calculated as one uncharged molecule in vacuum, in its lowest form found, whatever its form in a real solid, liquid or vapour. Molecules are chosen to fill series, and some have never been made.", "series": ["Exchange of Me-amd in M(Me-amd)2 with H2O, in the gas", "Exchange of X in FeX2 with H2O, in the gas"], "method": {"program": "The DFT code, in Gaussian basis sets, with all electrons and scalar relativity (X2C).", "structures": "Shapes, conformers and spins were searched with the learned potential OrbMol-v2. The lowest few of each spin were then relaxed in PBE0-D3(BJ), which also gave the harmonic vibrations. That used x2c-TZVPPall on C and H, and the energies' basis on other atoms.", "energies": "Single points on those structures, each with a search for lower electronic states, in x2c-TZVPPall (quadruple zeta from K on) with added diffuse functions, and with no counterpoise correction. Open shells are unrestricted, and so is a singlet where that lowers it. Each species has the spin that is lowest in ωB97M-V, which is the main method. ωB97M(2) is a double hybrid. Its second-order term can fail badly for a partly filled d shell, above all in the first row.", "thermal_terms": "An ideal gas at 1 bar, of rigid rotors with PBE0-D3(BJ)'s unscaled harmonic vibrations. The entropy of modes under about 100 cm⁻¹ is damped by Grimme's formula. Only one conformer counts, so entropies and free energies of floppy molecules are rough. All the methods share these terms, and the spin–orbit shift.", "charges_and_bond_orders": "Intrinsic charges and spin populations come from the DFT code's own form of intrinsic atomic orbitals, and bond orders are Wiberg–Mayer indices in similar orbitals.", "spin_orbit_coupling": "Only degenerate radicals' first-order lowering is counted, from their PBE0 orbitals, or for a free atom from the DFT code's built-in PBE atom."}, "check_against_measurements": "This reaction counts as unchecked, as the check had too few cases like it. On 30 measured exchange enthalpies (nearly all the mean, per ligand, of replacing all of a centre's halides, methyls or hydrides with HF or water), ωB97M-V is off by a mean of 5 kJ/mol (11%), and passes the marks that were set beforehand.", "check_of_the_search": "Of 139 random reactions that were searched again, with 2.5 times the effort and other random starts, 0 of 263 species and 2 of 32 saddles came out over 4 kJ/mol lower. The largest fall in a barrier was 41 kJ/mol (13%). The reaction enthalpies moved by a mean of 0.1 kJ/mol (0.04%). That leaves out 1 whose repeat hadn't ended.", "doubts": ["Some of these results are doubtful; see the notes after them."], "products_less_reactants": {"enthalpy_at_298_K_kJ_per_mol": {"ωB97M-V": 31.7, "PBE0-D3(BJ)": 32.9, "r²SCAN-D4": 26.8, "ωB97M(2)": 37.9}, "agreement": "The 4 values agree on its sign. They span 11 kJ/mol, or 35% of ωB97M-V's.", "no_value": {"CCSD(T)": "A run failed, or lacked memory."}, "its_parts_kJ_per_mol": {"ωB97M-V electronic energy": 29.3, "spin–orbit shift": 0.0, "PBE0-D3(BJ) zero-point energy": 6.5, "heating to 298 K": -4.1}, "PBE0-D3(BJ)_entropy_at_298_K_J_per_mol_K": 46, "ωB97M-V_Gibbs_energy_at_1_bar_kJ_per_mol": {"298 K": 18, "500 K": 7, "700 K": -5}, "D3(BJ)_dispersion's_part_of_PBE0's_value_kJ_per_mol": 8.8}, "barrier": {"path": "One step, in the reactant's spin, in which one molecule of the co-reactant binds to the centre, and passes a hydrogen to the leaving ligand's donor atom. No other mechanism was searched, and one may be faster. Any complex of the two reactants isn't calculated here. Where a Lewis acid meets a base such as NH3 or H2O, the barrier from their complex can be higher by 100 kJ/mol or more.", "no_result": "In 32 tries the learned potential OrbMol-v2 found no saddle point that joins these reactants and products. That doesn't show that there is none."}, "species": [{"species": "Fe(Me-amd)2", "name": "bis(N,N'-dimethylacetamidinato)iron", "formula": "C8H18FeN4", "spin": "quintet", "⟨S²⟩_in_ωB97M-V": 6.017, "spins_tried": ["singlet", "triplet", "quintet"], "electronic_energies_of_other_low_spins_over_this_one_kJ_per_mol": {"triplet": {"ωB97M-V": 15.2, "PBE0-D3(BJ)": 27.6, "r²SCAN-D4": 1.5, "ωB97M(2)": -12.2}, "broken-symmetry singlet (a mixture of spins, with ⟨S²⟩ = 1.01 in ωB97M-V)": {"ωB97M-V": 73.2, "PBE0-D3(BJ)": 79.2, "r²SCAN-D4": 36.0, "ωB97M(2)": 42.6}}, "starts_relaxed": {"by the learned potential": 74, "by DFT, until clearly higher": 4}, "in_PBE0-D3(BJ)": {"bonds_to_the_centre": [{"ligand": "Me-amd", "count": 2, "binds": "by 2 of its 2 possible donor atoms", "distances_Å": {"Fe–N": [2.034, 2.037]}, "sum_of_those_bonds'_orders": 0.69, "ligand's_intrinsic_charge_e": -0.6}], "angles_degrees": {"N–Fe–N": [66, 133, 136, 137]}, "centre's_charge_e": {"intrinsic": 1.21, "Bader": 1.31}, "centre's_intrinsic_spin_population": 3.67, "dipole_moment_D": 0.01, "highest_filled_level_eV": -4.98, "orbital_gap_eV": 4.74, "zero_point_energy_kJ_per_mol": 685.6, "entropy_at_298_K_J_per_mol_K": 585, "strongest_harmonic_infrared_bands_[cm⁻¹,km/mol]": [[343, 219], [1432, 281], [1549, 161], [1587, 863], [2982, 488]], "atoms_Å": "Fe 0.000 0.000 0.000; C -1.440 -1.674 2.493; N -0.466 -0.920 1.757; C 0.680 -0.521 2.286; C 1.125 -0.827 3.681; N 1.418 0.191 1.445; C 2.713 0.686 1.815; H -1.816 -1.142 3.377; H -1.065 -2.649 2.827; H -2.297 -1.866 1.848; H 2.072 -1.372 3.660; H 0.393 -1.419 4.225; H 1.305 0.100 4.228; H 3.422 -0.115 2.063; H 2.680 1.369 2.674; H 3.134 1.242 0.978; C -1.591 2.581 -1.381; N -0.901 1.328 -1.255; C -0.696 0.517 -2.282; C -1.112 0.806 -3.689; N -0.073 -0.602 -1.941; C 0.274 -1.596 -2.915; H -1.643 3.053 -0.400; H -2.622 2.469 -1.739; H -1.081 3.286 -2.050; H -1.610 1.768 -3.781; H -0.239 0.798 -4.346; H -1.787 0.025 -4.048; H -0.602 -2.011 -3.432; H 0.775 -2.424 -2.416; H 0.959 -1.219 -3.687"}}, {"species": "H2O", "name": "water", "formula": "H2O", "smiles": "O", "spin": "singlet"}, {"species": "Fe(OH)(Me-amd)", "name": "(N,N'-dimethylacetamidinato)(hydroxo)iron", "formula": "C4H10FeN2O", "spin": "quintet", "⟨S²⟩_in_ωB97M-V": 6.014, "spins_tried": ["singlet", "triplet", "quintet"], "starts_relaxed": {"by the learned potential": 46, "by DFT, until clearly higher": 3}, "in_PBE0-D3(BJ)": {"bonds_to_the_centre": [{"ligand": "OH", "count": 1, "distances_Å": {"Fe–O": 1.803}, "bond_order": 0.64, "relaxed_force_constant_N_per_m": 317, "ligand's_intrinsic_charge_e": -0.66}, {"ligand": "Me-amd", "count": 1, "binds": "by 2 of its 2 possible donor atoms", "distances_Å": {"Fe–N": [2.023, 2.033]}, "sum_of_those_bonds'_orders": 0.71, "ligand's_intrinsic_charge_e": -0.58}], "angles_degrees": {"N–Fe–N": [66], "N–Fe–O": [141, 153]}, "centre's_charge_e": {"intrinsic": 1.24, "Bader": 1.31}, "centre's_intrinsic_spin_population": 3.7, "dipole_moment_D": 3.91, "highest_filled_level_eV": -5.76, "orbital_gap_eV": 4.57, "zero_point_energy_kJ_per_mol": 376.1, "entropy_at_298_K_J_per_mol_K": 460, "strongest_harmonic_infrared_bands_[cm⁻¹,km/mol]": [[555, 152], [680, 147], [1434, 164], [1585, 443], [2991, 111]], "atoms_Å": "Fe 0.000 0.000 0.000; O 1.615 0.546 0.588; H 2.445 0.107 0.421; C -1.356 -2.462 -1.778; N -1.225 -1.268 -0.993; C -2.276 -0.524 -0.667; C -3.664 -0.876 -1.093; N -1.960 0.537 0.059; C -2.931 1.485 0.527; H -0.372 -2.906 -1.923; H -1.775 -2.270 -2.774; H -1.986 -3.220 -1.295; H -3.929 -1.866 -0.716; H -3.717 -0.926 -2.183; H -4.397 -0.156 -0.738; H -3.466 1.984 -0.291; H -3.678 1.035 1.192; H -2.420 2.261 1.096"}}, {"species": "HMe-amd", "name": "N,N'-dimethylacetamidine", "formula": "C4H10N2", "smiles": "CN=C(C)NC", "spin": "singlet"}], "notes_on_the_results": {"doubts": ["The methods disagree on the spin of Fe(Me-amd)2: the triplet is lower in ωB97M(2). Every value is for the quintet."]}, "run_times": ["search over shapes, conformers and spins, with the learned potential OrbMol-v2, 4 runs (3 to 31 atoms): 13 to 247 s each on 4 vCPUs (AMD EPYC, Intel Xeon).", "PBE0-D3(BJ) relaxations and vibrations, in the DFT code (31 atoms): 5,118 s on 16 vCPUs (AMD EPYC).", "single points in four functionals, with PBE0's charges and bond orders, in the DFT code, 3 runs (31 atoms): 584 to 1,101 s each on 16 vCPUs (AMD EPYC).", "PBE0-D3(BJ) relaxations and vibrations, in the DFT code, 2 runs (3 to 16 atoms): 7 to 44 s each on 4 vCPUs (AMD EPYC).", "single points in four functionals, with PBE0's charges and bond orders, in the DFT code, 2 runs (3 to 16 atoms): 13 to 51 s each on 4 vCPUs (AMD EPYC).", "PBE0-D3(BJ) relaxations and vibrations, in the DFT code (18 atoms): 979 s on 8 vCPUs (AMD EPYC).", "single points in four functionals, with PBE0's charges and bond orders, in the DFT code (18 atoms): 465 s on 8 vCPUs (AMD EPYC).", "CCSD(T), not tried on CPUs once it had given no value on a GPU: 2 s on 4 vCPUs (AMD EPYC).", "CCSD(T) in a triple-zeta basis, and MP2 in a quadruple-zeta one, in the DFT code (3 atoms): 3 s on 4 vCPUs (AMD EPYC).", "CCSD(T) in a triple-zeta basis, and MP2 in a quadruple-zeta one, in the DFT code (18 atoms): 98 s on one H200.", "CCSD(T) in a triple-zeta basis, and MP2 in a quadruple-zeta one, in the DFT code (16 atoms): 42 s on 16 vCPUs (AMD EPYC).", "search for the saddle point, with the learned potential OrbMol-v2 (34 atoms): 844 s on 4 vCPUs (Intel Xeon)."]}